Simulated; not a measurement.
{"pair": "Xe–Ba", "atomic_numbers": [54, 56], "series": ["Short-range repulsion between Xe and another atom", "Short-range repulsion between Ba and another atom"], "about": "The energy of two neutral atoms as they're pushed together, over that of the separate atoms in the same method. It sets how an ion scatters and slows in plasma etching, sputtering and implantation. Each value is that of the lowest electronic state found with the nuclei at rest. A real collision can be too fast to stay in that state, and can eject electrons, and in a solid the neighbours change the last few eV.", "method": "All-electron calculations in PySCF, spin-unrestricted, with scalar relativity (spin-free X2C), Gaussian nuclei, density fitting and no spin–orbit coupling. The basis is Dyall's uncontracted all-electron triple-zeta one, to which we added even-tempered diffuse functions, and d and f functions in its gaps. It has no counterpoise correction. Of the functionals, r²SCAN is the main one, and only ωB97M-V has a term for dispersion.", "search": "At each distance r²SCAN searched the spins and the numbers of filled σ, π, δ and φ orbitals, in the like double-zeta basis, with real orbitals and the symmetry C2v. It moved one electron at a time, tried the neighbouring distances' configurations and orbitals, and tried opposite spins on the two atoms. The other methods ranked up to twelve of its configurations within 2 eV of its lowest, in that basis. Its own lowest few and each of theirs were then run in the triple-zeta basis, where each method gives its lowest. They all start from r²SCAN's orbitals, so they can miss a state that it puts higher or lacks, as where Hartree–Fock would part the two spins further, or slide into another of the same symmetry. No solution's stability was tested, so one may be a saddle point, and too high. For each free atom, up to eight within 2 eV were run in every method. A d-block atom was also run from every high-spin filling of its s and d orbitals, and of their hybrids. Under about 100 eV, Hartree–Fock then made a like search of its own for the pair, and gives the lower of its two results. MP2 and CCSD(T) weren't run on that search's states.", "correlated_methods": "CCSD(T) is unrestricted MP2 in the triple-zeta basis, plus the difference between CCSD(T) and MP2 in the double-zeta one, without its highest empty orbitals. For the pair it's the lowest over the configurations that are lowest in r²SCAN, ωB97M-V or MP2. A run with an amplitude over 0.6 has broken down, and isn't counted, for the pair or for an atom. CCSD(T) also needs the same Hartree–Fock determinant in both bases. So under 100 eV it isn't given where a jump in the difference between their MP2 correlation energies suggests otherwise, as at about 0.2% of points. MP2 and CCSD(T) correlate the outer 18 of the 110 electrons, and are given only at distances where a gap still lies between those and the rest. In MP2 tests of four heavy pairs that freeze shallow shells, that raised the repulsion by up to 4% at 20 to 110 eV, and by up to 16% at a few eV.", "formulas": "ZBL, Kr–C and Molière aren't calculations of this pair. They're the general screened Coulomb formulas that simulators of sputtering and implantation use, with the last two on Firsov's screening length, as in SDTrimSP's manual (Mutzke et al., report IPP 2019-02).", "numerical_checks": "A sample of 89 pairs was searched again, about twice as widely. Atoms with open d shells are the hardest to search, and there is one such atom in 39 of those pairs, and two in 14. Of the sample's 1845 distances, the second search was over 0.05 eV lower at 5 (at worst by 0.08 eV, for Mg–La at 2.2 Å, or 4% of its energy of 2.11 eV), and the first at 4 (at worst by 0.12 eV, for Br–Zr at 2 Å, or 7.1% of its energy of -1.67 eV). At 24 test geometries of 12 pairs, a much finer grid, exact integrals on the same density, and dropping fewer nearly dependent functions each moved r²SCAN's repulsion by at most 0.004 eV, and at most 0.7%.", "lab_check": "This sort of pair hasn't been checked against measurements, which we have only for pairs of noble gases. Pairs of noble gases missed our check against 26 curves of 14 pairs, which were fitted to the scattering of fast beams between 1954 and 1974, and mostly come from one review (Leonas, Sov. Phys. Usp. 15, 266 (1973)). At the middles of those curves, from 0.4 to 78 eV, r²SCAN's closest approach is off by a mean 5.4% (the mark was 5%, the signed mean is +3.7% and the worst 13%), CCSD(T)'s by 5.4% and the ZBL formula's by 9.7%. In its changes between pairs, of a mean 0.61 Å, r²SCAN is off by 21% (the mark was a third), with the right sign in 219 of the 222 over 0.1 Å.", "free_atoms_in_r²SCAN": {"Xe": {"spin": 0, "highest_filled_level_eV": -8.59}, "Ba": {"spin": 0, "highest_filled_level_eV": -3.21}}, "energies_eV": [{"distance_Å": 0.35, "r²SCAN": 10633.9, "LDA": 10604.5, "PBE0": 10629.9, "ωB97M-V": 10636.3, "Hartree–Fock": 10662.1, "ZBL": 11164.8, "Kr–C": 10124.8, "Molière": 11561.0}, {"distance_Å": 0.4, "r²SCAN": 7366.4, "LDA": 7339.6, "PBE0": 7362.6, "ωB97M-V": 7368.8, "Hartree–Fock": 7394.5, "ZBL": 7675.8, "Kr–C": 6899.4, "Molière": 8241.1}, {"distance_Å": 0.45, "r²SCAN": 5270.8, "LDA": 5248.9, "PBE0": 5268.9, "ωB97M-V": 5274.3, "Hartree–Fock": 5298.7, "ZBL": 5427.0, "Kr–C": 4829.2, "Molière": 5998.3}, {"distance_Å": 0.5, "r²SCAN": 3833.9, "LDA": 3814.7, "PBE0": 3832.9, "ωB97M-V": 3837.9, "Hartree–Fock": 3862.8, "ZBL": 3925.0, "Kr–C": 3456.0, "Molière": 4433.2}, {"distance_Å": 0.6, "r²SCAN": 2105.4, "LDA": 2090.5, "PBE0": 2106.4, "ωB97M-V": 2110.5, "Hartree–Fock": 2135.0, "ZBL": 2164.0, "Kr–C": 1865.9, "Molière": 2501.7}, {"distance_Å": 0.7, "r²SCAN": 1284.3, "LDA": 1271.9, "PBE0": 1285.5, "ωB97M-V": 1289.1, "Hartree–Fock": 1312.7, "ZBL": 1257.7, "Kr–C": 1062.4, "Molière": 1455.4}, {"distance_Å": 0.8, "r²SCAN": 818.5, "LDA": 808.4, "PBE0": 819.5, "ωB97M-V": 822.6, "Hartree–Fock": 839.8, "ZBL": 760.3, "Kr–C": 628.3, "Molière": 864.9}, {"distance_Å": 0.9, "r²SCAN": 533.1, "LDA": 525.6, "PBE0": 533.5, "ωB97M-V": 535.9, "Hartree–Fock": 549.6, "MP2": 544.5, "CCSD(T)": 545.1, "ZBL": 474.2, "Kr–C": 382.0, "Molière": 522.3}, {"distance_Å": 1.0, "r²SCAN": 356.4, "LDA": 350.5, "PBE0": 356.9, "ωB97M-V": 358.8, "Hartree–Fock": 370.2, "MP2": 365.3, "CCSD(T)": 365.9, "ZBL": 303.7, "Kr–C": 237.0, "Molière": 319.3}, {"distance_Å": 1.1, "r²SCAN": 247.5, "LDA": 242.6, "PBE0": 247.9, "ωB97M-V": 249.2, "Hartree–Fock": 258.6, "MP2": 254.2, "CCSD(T)": 254.9, "ZBL": 199.0, "Kr–C": 149.3, "Molière": 197.2}, {"distance_Å": 1.2, "r²SCAN": 176.9, "LDA": 172.8, "PBE0": 177.1, "ωB97M-V": 178.3, "Hartree–Fock": 186.0, "MP2": 182.1, "CCSD(T)": 182.7, "ZBL": 133.1, "Kr–C": 95.1, "Molière": 122.8}, {"distance_Å": 1.3, "r²SCAN": 128.9, "LDA": 125.3, "PBE0": 128.9, "ωB97M-V": 130.0, "Hartree–Fock": 136.3, "MP2": 133.0, "CCSD(T)": 133.5, "ZBL": 90.73, "Kr–C": 61.14, "Molière": 77.03}, {"distance_Å": 1.4, "r²SCAN": 94.77, "LDA": 91.87, "PBE0": 94.88, "ωB97M-V": 96.21, "Hartree–Fock": 101.0, "MP2": 98.28, "CCSD(T)": 98.71, "ZBL": 62.91, "Kr–C": 39.59, "Molière": 48.6}, {"distance_Å": 1.5, "r²SCAN": 69.8, "LDA": 67.6, "PBE0": 70.01, "ωB97M-V": 71.54, "Hartree–Fock": 75.16, "MP2": 72.79, "CCSD(T)": 73.25, "ZBL": 44.29, "Kr–C": 25.79, "Molière": 30.82}, {"distance_Å": 1.6, "r²SCAN": 51.74, "LDA": 49.99, "PBE0": 51.99, "ωB97M-V": 53.4, "Hartree–Fock": 56.44, "MP2": 54.31, "CCSD(T)": 54.71, "ZBL": 31.62, "Kr–C": 16.88, "Molière": 19.63}, {"distance_Å": 1.8, "r²SCAN": 28.12, "LDA": 26.15, "PBE0": 27.93, "ωB97M-V": 28.6, "Hartree–Fock": 31.67, "MP2": 29.15, "CCSD(T)": 29.5, "ZBL": 16.71, "Kr–C": 7.325, "Molière": 8.053}, {"distance_Å": 2.0, "r²SCAN": 15.06, "LDA": 13.64, "PBE0": 14.95, "ωB97M-V": 15.44, "Hartree–Fock": 17.7, "MP2": 15.77, "CCSD(T)": 16.06, "ZBL": 9.176, "Kr–C": 3.219, "Molière": 3.345}, {"distance_Å": 2.2, "r²SCAN": 8.083, "LDA": 7.052, "PBE0": 8.031, "ωB97M-V": 8.378, "Hartree–Fock": 10.02, "MP2": 8.589, "CCSD(T)": 8.81, "ZBL": 5.19, "Kr–C": 1.429, "Molière": 1.404}, {"distance_Å": 2.4, "r²SCAN": 4.317, "LDA": 3.573, "PBE0": 4.311, "ωB97M-V": 4.543, "Hartree–Fock": 5.722, "MP2": 4.68, "CCSD(T)": 4.834, "ZBL": 3.001, "Kr–C": 0.64, "Molière": 0.594}, {"distance_Å": 2.6, "r²SCAN": 2.293, "LDA": 1.763, "PBE0": 2.319, "ωB97M-V": 2.463, "Hartree–Fock": 3.305, "MP2": 2.551, "CCSD(T)": 2.65, "ZBL": 1.764, "Kr–C": 0.289, "Molière": 0.253}, {"distance_Å": 2.8, "r²SCAN": 1.223, "LDA": 0.847, "PBE0": 1.267, "ωB97M-V": 1.348, "Hartree–Fock": 1.955, "MP2": 1.403, "CCSD(T)": 1.463, "ZBL": 1.05, "Kr–C": 0.131, "Molière": 0.108}, {"distance_Å": 3.0, "r²SCAN": 0.67, "LDA": 0.398, "PBE0": 0.72, "ωB97M-V": 0.759, "Hartree–Fock": 1.208, "MP2": 0.795, "CCSD(T)": 0.827, "ZBL": 0.63, "Kr–C": 0.06, "Molière": 0.047}, {"distance_Å": 3.25, "r²SCAN": 0.343, "LDA": 0.149, "PBE0": 0.387, "ωB97M-V": 0.395, "Hartree–Fock": 0.72, "MP2": 0.42, "CCSD(T)": 0.435, "ZBL": 0.337, "Kr–C": 0.023, "Molière": 0.016}, {"distance_Å": 3.5, "r²SCAN": 0.201, "LDA": 0.043, "PBE0": 0.228, "ωB97M-V": 0.221, "Hartree–Fock": 0.475, "MP2": 0.242, "CCSD(T)": 0.251, "ZBL": 0.181, "Kr–C": 0.009, "Molière": 0.006}, {"distance_Å": 3.75, "r²SCAN": 0.133, "LDA": -0.009, "PBE0": 0.14, "ωB97M-V": 0.126, "Hartree–Fock": 0.335, "MP2": 0.146, "CCSD(T)": 0.155, "ZBL": 0.098, "Kr–C": 0.003, "Molière": 0.002}, {"distance_Å": 4.0, "r²SCAN": 0.095, "LDA": -0.037, "PBE0": 0.084, "ωB97M-V": 0.065, "Hartree–Fock": 0.244, "MP2": 0.083, "CCSD(T)": 0.095, "ZBL": 0.054, "Kr–C": 0.001, "Molière": 0.001}, {"distance_Å": 4.4, "r²SCAN": 0.059, "LDA": -0.056, "PBE0": 0.03, "ωB97M-V": 0.008, "Hartree–Fock": 0.145, "MP2": 0.023, "CCSD(T)": 0.037, "ZBL": 0.02, "Kr–C": 0.0, "Molière": 0.0}], "closest_approach": {"about": "The turning point of a head-on collision with that energy in the centre-of-mass frame, by interpolating each method's energies.", "values": [{"energy_eV": 1, "distance_Å": {"r²SCAN": 2.865, "LDA": 2.755, "PBE0": 2.882, "ωB97M-V": 2.902, "Hartree–Fock": 3.086, "MP2": 2.917, "CCSD(T)": 2.932, "ZBL": 2.819, "Kr–C": 2.289, "Molière": 2.279}, "formulas'_errors_in_%_of_r²SCAN's_distance": {"ZBL": -1.6, "Kr–C": -20.1, "Molière": -20.5}, "of_the_methods_but_Hartree–Fock": {"spread_in_%_of_r²SCAN's_distance": 6.2, "against_ZBL": "they disagree on the sign"}}, {"energy_eV": 3, "distance_Å": {"r²SCAN": 2.515, "LDA": 2.45, "PBE0": 2.516, "ωB97M-V": 2.535, "Hartree–Fock": 2.636, "MP2": 2.546, "CCSD(T)": 2.559, "ZBL": 2.4, "Kr–C": 2.017, "Molière": 2.025}, "formulas'_errors_in_%_of_r²SCAN's_distance": {"ZBL": -4.6, "Kr–C": -19.8, "Molière": -19.5}, "of_the_methods_but_Hartree–Fock": {"spread_in_%_of_r²SCAN's_distance": 4.3, "against_ZBL": "all stop the atoms farther apart"}}, {"energy_eV": 10, "distance_Å": {"r²SCAN": 2.132, "LDA": 2.095, "PBE0": 2.129, "ωB97M-V": 2.142, "Hartree–Fock": 2.201, "MP2": 2.15, "CCSD(T)": 2.158, "ZBL": 1.971, "Kr–C": 1.725, "Molière": 1.751}, "formulas'_errors_in_%_of_r²SCAN's_distance": {"ZBL": -7.6, "Kr–C": -19.1, "Molière": -17.9}, "of_the_methods_but_Hartree–Fock": {"spread_in_%_of_r²SCAN's_distance": 3.0, "against_ZBL": "all stop the atoms farther apart"}}, {"energy_eV": 30, "distance_Å": {"r²SCAN": 1.779, "LDA": 1.758, "PBE0": 1.777, "ωB97M-V": 1.785, "Hartree–Fock": 1.819, "MP2": 1.791, "CCSD(T)": 1.794, "ZBL": 1.616, "Kr–C": 1.465, "Molière": 1.506}, "formulas'_errors_in_%_of_r²SCAN's_distance": {"ZBL": -9.2, "Kr–C": -17.7, "Molière": -15.3}, "of_the_methods_but_Hartree–Fock": {"spread_in_%_of_r²SCAN's_distance": 2.1, "against_ZBL": "all stop the atoms farther apart"}}, {"energy_eV": 100, "distance_Å": {"r²SCAN": 1.382, "LDA": 1.372, "PBE0": 1.383, "ωB97M-V": 1.387, "Hartree–Fock": 1.403, "MP2": 1.394, "CCSD(T)": 1.396, "ZBL": 1.274, "Kr–C": 1.189, "Molière": 1.244}, "formulas'_errors_in_%_of_r²SCAN's_distance": {"ZBL": -7.8, "Kr–C": -14.0, "Molière": -10.0}, "of_the_methods_but_Hartree–Fock": {"spread_in_%_of_r²SCAN's_distance": 1.7, "against_ZBL": "all stop the atoms farther apart"}}, {"energy_eV": 300, "distance_Å": {"r²SCAN": 1.046, "LDA": 1.041, "PBE0": 1.047, "ωB97M-V": 1.048, "Hartree–Fock": 1.058, "MP2": 1.053, "CCSD(T)": 1.054, "ZBL": 1.003, "Kr–C": 0.95, "Molière": 1.013}, "formulas'_errors_in_%_of_r²SCAN's_distance": {"ZBL": -4.1, "Kr–C": -9.2, "Molière": -3.2}, "of_the_methods_but_Hartree–Fock": {"spread_in_%_of_r²SCAN's_distance": 1.2, "against_ZBL": "all stop the atoms farther apart"}}, {"energy_eV": 1000, "distance_Å": {"r²SCAN": 0.755, "LDA": 0.752, "PBE0": 0.755, "ωB97M-V": 0.756, "Hartree–Fock": 0.76, "ZBL": 0.745, "Kr–C": 0.711, "Molière": 0.772}, "formulas'_errors_in_%_of_r²SCAN's_distance": {"ZBL": -1.3, "Kr–C": -5.8, "Molière": 2.3}, "of_the_methods_but_Hartree–Fock": {"spread_in_%_of_r²SCAN's_distance": 0.5, "against_ZBL": "all stop the atoms farther apart"}}, {"energy_eV": 3000, "distance_Å": {"r²SCAN": 0.539, "LDA": 0.538, "PBE0": 0.539, "ωB97M-V": 0.539, "Hartree–Fock": 0.541, "ZBL": 0.544, "Kr–C": 0.522, "Molière": 0.568}, "formulas'_errors_in_%_of_r²SCAN's_distance": {"ZBL": 0.9, "Kr–C": -3.2, "Molière": 5.3}, "of_the_methods_but_Hartree–Fock": {"spread_in_%_of_r²SCAN's_distance": 0.2, "against_ZBL": "all stop the atoms closer together"}}]}, "momentum_transfer_cross_section": {"about": "The classical scattering integral of 1 − cos θ over the impact area, at that energy in the centre-of-mass frame, by our own quadrature. A calculated curve counts only where it's positive, so the pair's attraction is left out. The nuclear stopping is the energy that the moving atom loses to one at rest, integrated over the impact area, and so is that area times half its loss in a head-on collision. It's for the elements' mean masses, and leaves out electronic stopping.", "values": [{"energy_eV": 100, "area_Å²": {"r²SCAN": 7.07, "LDA": 6.98, "PBE0": 7.08, "ωB97M-V": 7.14, "Hartree–Fock": 7.31, "MP2": 7.2, "CCSD(T)": 7.22, "ZBL": 5.87, "Kr–C": 5.03, "Molière": 5.44}, "formulas'_errors_in_%_of_r²SCAN's_area": {"ZBL": -17.0, "Kr–C": -28.9, "Molière": -23.1}, "nuclear_stopping": {"Xe on Ba": {"energy_in_the_laboratory_eV": 196, "eV_Å²": {"r²SCAN": 691.0, "ZBL": 574.0}}, "Ba on Xe": {"energy_in_the_laboratory_eV": 205, "eV_Å²": {"r²SCAN": 723.0, "ZBL": 600.0}}}}, {"energy_eV": 300, "area_Å²": {"r²SCAN": 4.18, "LDA": 4.14, "PBE0": 4.19, "ωB97M-V": 4.2, "Hartree–Fock": 4.29, "MP2": 4.25, "CCSD(T)": 4.25, "ZBL": 3.7, "Kr–C": 3.3, "Molière": 3.7}, "formulas'_errors_in_%_of_r²SCAN's_area": {"ZBL": -11.5, "Kr–C": -21.1, "Molière": -11.7}, "nuclear_stopping": {"Xe on Ba": {"energy_in_the_laboratory_eV": 587, "eV_Å²": {"r²SCAN": 1230.0, "ZBL": 1090.0}}, "Ba on Xe": {"energy_in_the_laboratory_eV": 614, "eV_Å²": {"r²SCAN": 1280.0, "ZBL": 1140.0}}}}, {"energy_eV": 1000, "area_Å²": {"r²SCAN": 2.21, "LDA": 2.2, "PBE0": 2.21, "ωB97M-V": 2.22, "Hartree–Fock": 2.25, "ZBL": 2.1, "Kr–C": 1.91, "Molière": 2.23}, "formulas'_errors_in_%_of_r²SCAN's_area": {"ZBL": -4.9, "Kr–C": -13.4, "Molière": 0.8}, "nuclear_stopping": {"Xe on Ba": {"energy_in_the_laboratory_eV": 1956, "eV_Å²": {"r²SCAN": 2160.0, "ZBL": 2060.0}}, "Ba on Xe": {"energy_in_the_laboratory_eV": 2046, "eV_Å²": {"r²SCAN": 2260.0, "ZBL": 2150.0}}}}, {"energy_eV": 3000, "area_Å²": {"r²SCAN": 1.16, "LDA": 1.15, "PBE0": 1.16, "ωB97M-V": 1.16, "Hartree–Fock": 1.17, "ZBL": 1.16, "Kr–C": 1.07, "Molière": 1.27}, "formulas'_errors_in_%_of_r²SCAN's_area": {"ZBL": 0.7, "Kr–C": -7.5, "Molière": 9.8}, "nuclear_stopping": {"Xe on Ba": {"energy_in_the_laboratory_eV": 5868, "eV_Å²": {"r²SCAN": 3390.0, "ZBL": 3410.0}}, "Ba on Xe": {"energy_in_the_laboratory_eV": 6138, "eV_Å²": {"r²SCAN": 3550.0, "ZBL": 3570.0}}}}]}, "electronic_states": {"about": "In r²SCAN. The screening is the energy as a share of the bare nuclei's repulsion. The spin is the excess of electrons with one spin over those with the other, or 2S. Where S² is well over S(S + 1), the determinant mixes several spin states, and its spin needn't be the true ground state's. Other methods' spins are given where their lowest configuration's differs. A dipole is positive if the second atom's end is. The next configuration's energy is over the lowest's, and is given only where one that was run lies within 1 eV. It has to differ in its numbers of σ, π, δ or φ electrons, or of doubly filled orbitals.", "values": [{"distance_Å": 0.35, "screening": 0.0855, "electrons": "38 σ, 47 π, 21 δ, 4 φ", "spin": 2, "S²": 2.01, "highest_filled_level_eV": -3.87, "dipole_D": -0.97, "spin_in_other_methods": {"LDA": 0, "PBE0": 0, "ωB97M-V": 0}, "next_configuration_eV": 0.1, "starts_tried": 11}, {"distance_Å": 0.4, "screening": 0.0677, "electrons": "38 σ, 48 π, 20 δ, 4 φ", "spin": 0, "S²": 0.0, "highest_filled_level_eV": -4.26, "dipole_D": 0.59, "starts_tried": 7}, {"distance_Å": 0.45, "screening": 0.0545, "electrons": "38 σ, 48 π, 20 δ, 4 φ", "spin": 0, "S²": 0.0, "highest_filled_level_eV": -5.73, "dipole_D": 0.82, "starts_tried": 9}, {"distance_Å": 0.5, "screening": 0.044, "electrons": "39 σ, 47 π, 20 δ, 4 φ", "spin": 2, "S²": 2.01, "highest_filled_level_eV": -7.7, "dipole_D": -0.25, "starts_tried": 17}, {"distance_Å": 0.6, "screening": 0.029, "electrons": "40 σ, 47 π, 20 δ, 3 φ", "spin": 2, "S²": 2.0, "highest_filled_level_eV": -5.54, "dipole_D": 0.41, "next_configuration_eV": 0.13, "starts_tried": 21}, {"distance_Å": 0.7, "screening": 0.0206, "electrons": "41 σ, 48 π, 20 δ, 1 φ", "spin": 2, "S²": 2.01, "highest_filled_level_eV": -4.39, "dipole_D": -0.83, "spin_in_other_methods": {"Hartree–Fock": 0}, "starts_tried": 25}, {"distance_Å": 0.8, "screening": 0.015, "electrons": "42 σ, 48 π, 20 δ", "spin": 0, "S²": 1.78, "highest_filled_level_eV": -4.48, "dipole_D": 0.24, "spin_in_other_methods": {"Hartree–Fock": 6}, "next_configuration_eV": 0.23, "starts_tried": 25}, {"distance_Å": 0.9, "screening": 0.011, "electrons": "43 σ, 49 π, 18 δ", "spin": 4, "S²": 6.1, "highest_filled_level_eV": -3.57, "dipole_D": 0.5, "spin_in_other_methods": {"MP2": 2, "CCSD(T)": 2}, "next_configuration_eV": 0.32, "starts_tried": 25}, {"distance_Å": 1.0, "screening": 0.00819, "electrons": "43 σ, 48 π, 19 δ", "spin": 2, "S²": 2.02, "highest_filled_level_eV": -2.92, "dipole_D": 0.82, "next_configuration_eV": 0.76, "starts_tried": 20}, {"distance_Å": 1.1, "screening": 0.00625, "electrons": "42 σ, 48 π, 20 δ", "spin": 0, "S²": 0.0, "highest_filled_level_eV": -1.95, "dipole_D": 1.34, "spin_in_other_methods": {"Hartree–Fock": 2}, "next_configuration_eV": 0.15, "starts_tried": 19}, {"distance_Å": 1.2, "screening": 0.00487, "electrons": "42 σ, 48 π, 20 δ", "spin": 0, "S²": 0.0, "highest_filled_level_eV": -1.86, "dipole_D": 1.42, "spin_in_other_methods": {"Hartree–Fock": 2}, "next_configuration_eV": 0.39, "starts_tried": 16}, {"distance_Å": 1.3, "screening": 0.00385, "electrons": "42 σ, 48 π, 20 δ", "spin": 0, "S²": 0.0, "highest_filled_level_eV": -1.68, "dipole_D": 1.24, "spin_in_other_methods": {"Hartree–Fock": 2}, "next_configuration_eV": 0.1, "starts_tried": 17}, {"distance_Å": 1.4, "screening": 0.00305, "electrons": "43 σ, 48 π, 19 δ", "spin": 2, "S²": 2.01, "highest_filled_level_eV": -2.51, "dipole_D": 0.04, "spin_in_other_methods": {"Hartree–Fock": 4}, "next_configuration_eV": 0.28, "starts_tried": 20}, {"distance_Å": 1.5, "screening": 0.0024, "electrons": "44 σ, 48 π, 18 δ", "spin": 4, "S²": 6.01, "highest_filled_level_eV": -2.78, "dipole_D": -0.65, "next_configuration_eV": 0.61, "starts_tried": 24}, {"distance_Å": 1.6, "screening": 0.0019, "electrons": "44 σ, 48 π, 18 δ", "spin": 4, "S²": 6.01, "highest_filled_level_eV": -2.95, "dipole_D": -0.07, "next_configuration_eV": 0.66, "starts_tried": 25}, {"distance_Å": 1.8, "screening": 0.00116, "electrons": "46 σ, 48 π, 16 δ", "spin": 0, "S²": 0.0, "highest_filled_level_eV": -3.12, "dipole_D": 0.56, "next_configuration_eV": 0.09, "starts_tried": 17}, {"distance_Å": 2.0, "screening": 0.000692, "electrons": "46 σ, 48 π, 16 δ", "spin": 0, "S²": 0.0, "highest_filled_level_eV": -2.89, "dipole_D": 0.8, "next_configuration_eV": 0.39, "starts_tried": 12}, {"distance_Å": 2.2, "screening": 0.000408, "electrons": "46 σ, 48 π, 16 δ", "spin": 0, "S²": 0.0, "highest_filled_level_eV": -2.79, "dipole_D": 0.46, "next_configuration_eV": 0.47, "starts_tried": 12}, {"distance_Å": 2.4, "screening": 0.000238, "electrons": "46 σ, 48 π, 16 δ", "spin": 0, "S²": 0.0, "highest_filled_level_eV": -2.76, "dipole_D": -0.28, "next_configuration_eV": 0.47, "starts_tried": 12}, {"distance_Å": 2.6, "screening": 0.000137, "electrons": "46 σ, 48 π, 16 δ", "spin": 0, "S²": 0.0, "highest_filled_level_eV": -2.76, "dipole_D": -1.15, "next_configuration_eV": 0.45, "starts_tried": 12}, {"distance_Å": 2.8, "screening": 7.86e-05, "electrons": "46 σ, 48 π, 16 δ", "spin": 0, "S²": 0.0, "highest_filled_level_eV": -2.77, "dipole_D": -1.93, "next_configuration_eV": 0.43, "starts_tried": 12}, {"distance_Å": 3.0, "screening": 4.61e-05, "electrons": "46 σ, 48 π, 16 δ", "spin": 0, "S²": 0.0, "highest_filled_level_eV": -2.8, "dipole_D": -2.51, "next_configuration_eV": 0.41, "starts_tried": 12}, {"distance_Å": 3.25, "screening": 2.56e-05, "electrons": "46 σ, 48 π, 16 δ", "spin": 0, "S²": 0.0, "highest_filled_level_eV": -2.85, "dipole_D": -2.87, "next_configuration_eV": 0.4, "starts_tried": 12}, {"distance_Å": 3.5, "screening": 1.62e-05, "electrons": "46 σ, 48 π, 16 δ", "spin": 0, "S²": 0.0, "highest_filled_level_eV": -2.92, "dipole_D": -2.85, "next_configuration_eV": 0.4, "starts_tried": 12}, {"distance_Å": 3.75, "screening": 1.15e-05, "electrons": "46 σ, 48 π, 16 δ", "spin": 0, "S²": 0.0, "highest_filled_level_eV": -2.98, "dipole_D": -2.56, "next_configuration_eV": 0.4, "starts_tried": 12}, {"distance_Å": 4.0, "screening": 8.76e-06, "electrons": "46 σ, 48 π, 16 δ", "spin": 0, "S²": 0.0, "highest_filled_level_eV": -3.05, "dipole_D": -2.13, "next_configuration_eV": 0.41, "starts_tried": 12}, {"distance_Å": 4.4, "screening": 5.94e-06, "electrons": "46 σ, 48 π, 16 δ", "spin": 0, "S²": 0.0, "highest_filled_level_eV": -3.14, "dipole_D": -1.39, "next_configuration_eV": 0.45, "starts_tried": 12}]}, "convergence_with_the_basis": [{"distance_Å": 0.5, "r²SCAN_eV": {"double_zeta": 3898.1, "triple_zeta": 3833.9, "quadruple_zeta": 3799.8}, "triple_over_quadruple_in_%": 0.9}, {"distance_Å": 1.1, "r²SCAN_eV": {"double_zeta": 253.3, "triple_zeta": 247.5, "quadruple_zeta": 245.4}, "triple_over_quadruple_in_%": 0.9}, {"distance_Å": 1.8, "r²SCAN_eV": {"double_zeta": 28.33, "triple_zeta": 28.12, "quadruple_zeta": 27.98}, "triple_over_quadruple_in_%": 0.5}, {"distance_Å": 2.6, "r²SCAN_eV": {"double_zeta": 2.355, "triple_zeta": 2.293, "quadruple_zeta": 2.279}, "triple_over_quadruple_in_%": 0.6}], "against_VASP": {"about": "How close VASP's PAW files can come. These are other runs than those above: r²SCAN without spin and with Fermi smearing of 0.3 eV, for the pair and its atoms, so that both codes treat spin and occupations alike. The values are free energies. VASP had its PBE-made files, a cubic box of 11 Å and the stated cutoff. Its error is against PySCF with all electrons, and includes those of its frozen cores, its overlapping spheres, its cutoff and its box, and that of PySCF's basis. The box's reached 3.5% in tests with Cs, at 3 eV. VASP's error is given as a percentage only where the all-electron repulsion is over 3 eV. A null is a run that didn't converge or finish, as VASP's may not where its spheres overlap far.", "values": [{"distance_Å": 1.1, "all_electrons_eV": 247.3, "VASP_eV": {"Xe and Ba_sv at 400 eV": 202.9, "Xe_sv_GW and Ba_sv_GW at 900 eV": 264.1}, "error_in_%": {"Xe and Ba_sv at 400 eV": -18.0, "Xe_sv_GW and Ba_sv_GW at 900 eV": 6.8}}, {"distance_Å": 1.2, "all_electrons_eV": 176.7, "VASP_eV": {"Xe and Ba_sv at 400 eV": 165.4, "Xe_sv_GW and Ba_sv_GW at 900 eV": 184.7}, "error_in_%": {"Xe and Ba_sv at 400 eV": -6.4, "Xe_sv_GW and Ba_sv_GW at 900 eV": 4.5}}, {"distance_Å": 1.3, "all_electrons_eV": 128.6, "VASP_eV": {"Xe and Ba_sv at 400 eV": 128.9, "Xe_sv_GW and Ba_sv_GW at 900 eV": 131.6}, "error_in_%": {"Xe and Ba_sv at 400 eV": 0.2, "Xe_sv_GW and Ba_sv_GW at 900 eV": 2.3}}, {"distance_Å": 1.4, "all_electrons_eV": 94.7, "VASP_eV": {"Xe and Ba_sv at 400 eV": 99.19, "Xe_sv_GW and Ba_sv_GW at 900 eV": 95.62}, "error_in_%": {"Xe and Ba_sv at 400 eV": 4.7, "Xe_sv_GW and Ba_sv_GW at 900 eV": 1.0}}, {"distance_Å": 1.5, "all_electrons_eV": 70.33, "VASP_eV": {"Xe and Ba_sv at 400 eV": 75.86, "Xe_sv_GW and Ba_sv_GW at 900 eV": 70.67}, "error_in_%": {"Xe and Ba_sv at 400 eV": 7.9, "Xe_sv_GW and Ba_sv_GW at 900 eV": 0.5}}, {"distance_Å": 1.6, "all_electrons_eV": 52.19, "VASP_eV": {"Xe and Ba_sv at 400 eV": 57.47, "Xe_sv_GW and Ba_sv_GW at 900 eV": 52.43}, "error_in_%": {"Xe and Ba_sv at 400 eV": 10.1, "Xe_sv_GW and Ba_sv_GW at 900 eV": 0.5}}, {"distance_Å": 1.8, "all_electrons_eV": 28.06, "VASP_eV": {"Xe and Ba_sv at 400 eV": 31.75, "Xe_sv_GW and Ba_sv_GW at 900 eV": 28.14}, "error_in_%": {"Xe and Ba_sv at 400 eV": 13.1, "Xe_sv_GW and Ba_sv_GW at 900 eV": 0.3}}, {"distance_Å": 2.0, "all_electrons_eV": 15.07, "VASP_eV": {"Xe and Ba_sv at 400 eV": 17.04, "Xe_sv_GW and Ba_sv_GW at 900 eV": 15.06}, "error_in_%": {"Xe and Ba_sv at 400 eV": 13.1, "Xe_sv_GW and Ba_sv_GW at 900 eV": 0.0}}, {"distance_Å": 2.2, "all_electrons_eV": 8.09, "VASP_eV": {"Xe and Ba_sv at 400 eV": 9.026, "Xe_sv_GW and Ba_sv_GW at 900 eV": 8.069}, "error_in_%": {"Xe and Ba_sv at 400 eV": 11.6, "Xe_sv_GW and Ba_sv_GW at 900 eV": -0.3}}, {"distance_Å": 2.4, "all_electrons_eV": 4.302, "VASP_eV": {"Xe and Ba_sv at 400 eV": 4.734, "Xe_sv_GW and Ba_sv_GW at 900 eV": 4.277}, "error_in_%": {"Xe and Ba_sv at 400 eV": 10.0, "Xe_sv_GW and Ba_sv_GW at 900 eV": -0.6}}]}, "run_times": ["a free atom's levels in PySCF, in r²SCAN and then Hartree–Fock, to choose its frozen core, 2 runs (1 atoms): 4 to 6 s each on 16 vCPUs (AMD EPYC).", "all-electron runs of a free atom in PySCF: a search of its configurations in r²SCAN, and then LDA, PBE0, ωB97M-V, Hartree–Fock, MP2 and CCSD(T), 2 runs (1 atoms): 23 to 113 s each on 16 vCPUs (AMD EPYC).", "all-electron runs of the pair at each distance in PySCF: a search of its configurations in r²SCAN, and then LDA, PBE0, ωB97M-V, Hartree–Fock, MP2 and CCSD(T) (2 atoms): 10,403 s on 32 vCPUs (AMD EPYC).", "a search of the pair's configurations, in all-electron Hartree–Fock in PySCF (2 atoms): 2,443 s on 32 vCPUs (AMD EPYC).", "a wider search of the pair's configurations, in all-electron r²SCAN in PySCF (2 atoms): 1,282 s on 32 vCPUs (AMD EPYC).", "all-electron r²SCAN single points without spin in PySCF, of the pair and its atoms (2 atoms): 311 s on 16 vCPUs (Intel Xeon)."]}